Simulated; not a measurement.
{"formula": "Sr2Au2Al3", "space_group": "C2/m", "property": "relaxed structure and formation energy", "method": {"name": "r²SCAN", "program": "our DFT code", "known_error": "On alloys and other crystals with few anions or none in our tests, it missed measured formation enthalpies by 0.05 eV per atom and volumes by 1.5% on average. Its competing phases and elements may have used any of our builds. Put on one zero, their energies agreed within 0.13 meV per atom in nine of ten, but about one magnetic run in fifty ended in another state."}, "notes": ["A learned potential took the relaxation's first steps, and DFT finished it. No distortion of lower symmetry was looked for, except any that an order of spins or orbitals brings, so the crystal may be unstable against one.", "The values with spin–orbit coupling rest on a further run, with no atom moved. All the others leave it out. In our tests on six compounds, our DFT code and VASP differed by 0.01 eV per atom on average in the coupling's effect on the formation energy.", "The hull is built from a list of measured and predicted phases of these elements, in the same method. Most of those were relaxed by a learned potential and then loosely by DFT, which in a few left the potential's cell as it was.", "In our tests the cohesive energies of 22 transition metals missed by 0.4 eV per atom on average, and a compound carries its elements' errors in proportion.", "The states at the Fermi level are averaged over about 0.1 eV.", "A label such as Al1 counts that element's sites, in the structure's order.", "The formation energy is relative to fcc Sr (ferromagnetic in r²SCAN, unlike the real metal; the moments lower that metal by about 8 meV per Sr atom), fcc Au and fcc Al.", "Our list of phases has no other structure of this formula, so none was compared."], "structure": {"cell": {"a": 11.692, "b": 4.303, "c": 7.638, "beta": 121.58}, "sites": [["Sr", "4i", 0.3656, 0, 0.2335], ["Au", "4i", 0.3622, 0, 0.787], ["Al", "2a", 0, 0, 0], ["Al", "4i", 0.1486, 0, 0.4281]], "relaxed_in": "r²SCAN", "before_relaxation": {"source": "a calculated one from the Alexandria database", "space_group": "C2/m", "cell": {"a": 11.741, "b": 4.322, "c": 7.673, "beta": 121.36}, "sites": [["Sr", "4i", 0.365, 0, 0.2333], ["Au", "4i", 0.3623, 0, 0.7864], ["Al", "2a", 0, 0, 0], ["Al", "4i", 0.1448, 0, 0.4301]]}}, "values": {"formation_energy_eV_per_atom": -0.564, "energy_above_hull_meV_per_atom": 66, "cohesive_energy_eV_per_atom": 3.59, "band_gap_eV": 0.0, "states_at_fermi_level_per_eV_per_atom": 0.48, "unenhanced_sommerfeld_coefficient_mJ_per_K2_per_mol_of_atoms": 1.13, "density_g_per_cm3": 6.6, "volume_Å3_per_atom": 23.38, "magnetic_order": "none", "formation_energy_with_spin_orbit_eV_per_atom": -0.586, "band_gap_with_spin_orbit_eV": 0.0, "states_at_fermi_level_with_spin_orbit_per_eV_per_atom": 0.48, "dimensions_of_bonding": 3, "is_polar": false, "nearest_neighbours_Å": {"Au–Al": 2.57, "Sr–Au": 3.27}, "neighbours": {"Sr": "4 Au (1 at 3.27, 2 at 3.36 and 1 at 3.39 Å), 8 Al at 3.43 to 3.67 Å and 3 Sr (1 at 3.61 and 2 at 3.82 Å)", "Au": "5 Al (1 at 2.57 and 4 at 2.67 Å), 1 Au at 3.16 Å and 4 Sr (1 at 3.27, 2 at 3.36 and 1 at 3.39 Å)", "Al1": "4 Au at 2.67 Å, 2 Al at 2.79 Å and 6 Sr (4 at 3.64 and 2 at 3.67 Å) [icosahedron]", "Al2": "3 Au (1 at 2.57 and 2 at 2.67 Å), 3 Al (1 at 2.79 and 2 at 2.96 Å) and 5 Sr (2 at 3.43 and 3 at 3.55 Å)"}, "lowest_mixture_of_other_formulas": [{"formula": "SrAuAl", "space_group": "P2_13", "share_of_atoms": 0.643, "formation_energy_eV_per_atom": -0.682, "structure_is_from": "Alexandria"}, {"formula": "SrAuAl3", "space_group": "I4mm", "share_of_atoms": 0.357, "formation_energy_eV_per_atom": -0.539, "structure_is_by_analogy": true}], "energy_above_that_mixture_meV_per_atom": 66}, "notes_on_the_results": {"notes": ["The relaxation ended with a net 0.11 μB in its cell of 7 atoms, which counts as only a trace, so the final run had no spin."]}, "run_times": {"relaxation_and_ground_state": ["The learned potential PET-MAD, first guess at the structure, which DFT may not use (7 atoms): 13 s on 4 vCPUs (AMD EPYC).", "Our DFT code, r²SCAN single point, 3 runs (7 atoms): from 10 s (192 k-points, light settings) to 17 s (192 k-points, spin-polarised, light settings) on 4 vCPUs (AMD EPYC), summing to 41 s.", "Our DFT code, r²SCAN single point (7 atoms, 576 k-points): 7 s on 16 vCPUs (AMD EPYC).", "Our DFT code, r²SCAN relaxation, 3 runs (7 atoms): from 15 s (576 k-points, 3 steps) to 18 s (240 k-points, spin-polarised, 4 steps) on 16 vCPUs (AMD EPYC), summing to 50 s.", "Our DFT code, r²SCAN single point with band energies (7 atoms, 288 k-points, bands at 386 k-points): 11 s on 16 vCPUs (AMD EPYC).", "Our DFT code, r²SCAN single point with density of states (7 atoms, 108 k-points, 864-point k-mesh for the density of states): 9 s on 16 vCPUs (AMD EPYC).", "Our DFT code, r²SCAN+SOC single point with density of states (7 atoms, 108 k-points, 864-point k-mesh for the density of states): 37 s on 16 vCPUs (AMD EPYC).", "Together these used 34 vCPU-minutes."]}}